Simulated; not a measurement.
{"formula": "MnCrSbF6", "space_group": "C2/c", "property": "refractive index and optical absorption", "method": {"name": "r²SCAN+U by independent particles, moved to HSE06's gap, without excitons, local fields, phonons or spin–orbit coupling", "program": "dft", "known_error": "We have no test on magnets, and in our tests on 54 other crystals with direct gaps over 1.2 eV, it missed the refractive index measured below the gap by 3% on average."}, "notes": ["In a magnet one shift for all transitions is crude, and those within an ion's own shell, which colour many such crystals, are missing. If p, d or f levels of Sb form a band edge, spin–orbit coupling mixes them, which can brighten a weak or forbidden transition, though not one that parity forbids, and can shrink the spread between polarisations.", "Spin–orbit coupling, which is left out, narrows the band gap by an estimated 0.08 eV, and may move the onsets by as much.", "The onsets share the error of HSE06's gap. In our tests on 44 magnetic insulators of 3d metals, HSE06 missed the measured gap, mostly an edge of absorption, by 0.7 eV on average, and was usually too wide.", "The remaining notes are on the crystal's structure and ground state.", "In our tests on five chlorides and bromides, the gap in r²SCAN with a U was up to 1.5 eV too narrow. We have tested no fluoride, whose gap may be several eV too narrow.", "r²SCAN+U can choose the wrong magnetic order, or give one to a crystal that really has none.", "With a U, an order of the d orbitals can distort a crystal far more than it really does."], "caution": "The crystal's structure or ground state is in some doubt; see the notes after the results.", "values": {"refractive_index_at_long_wavelengths": 1.66, "electronic_permittivity": 2.75, "refractive_index_at_589_nm": 1.73, "refractive_index_at_589_nm_by_polarisation": {"at 26° from a": 1.67, "at 35° from b": 1.73, "at 45° from c": 1.78}, "birefringence_at_long_wavelengths": 0.095, "birefringence_at_589_nm": 0.111, "abbe_number": null, "onset_of_direct_absorption_at_1_per_μm_eV": 2.38, "onset_above_band_gap_eV": 0.03, "onset_of_direct_absorption_at_10_per_μm_eV": 3.86, "direct_absorption_at_589_nm_per_μm": 0, "efficiency_of_an_ideal_solar_cell_0.5_μm_thick_by_direct_absorption_percent": 11.1}, "structure": {"cell": {"a": 6.054, "b": 9.086, "c": 10.884, "beta": 101.6}, "sites": [["Mn", "4e", 0, 0.3408, 0.25], ["Cr", "4e", 0, 0.6807, 0.25], ["Sb", "4a", 0, 0, 0], ["F", "8f", 0.0865, 0.4794, 0.6512], ["F", "8f", 0.1024, 0.1837, 0.1323], ["F", "8f", 0.1389, 0.1649, 0.654]], "relaxed_in": "r²SCAN+U (U = 1.7 eV on Mn and 1 eV on Cr)", "starting_structure": "a calculated one from the Alexandria database"}, "ground_state": {"method": "r²SCAN+U", "program": "dft", "energy_above_hull_meV_per_atom": 306, "magnetic_order": "antiferromagnetic"}, "notes_on_the_results": {"notes": ["Every transition is moved up by 0.99 eV, which makes the least direct gap 2.36 eV, as in HSE06. That is also its band gap, to within 0.02 eV.", "The transition across r²SCAN+U's least direct gap is weak: its Kane energy 2|p|²/m is 0.01 eV, as a mean over polarisations. No transition at that point up to 3.0 eV higher has a mean Kane energy of 1 eV.", "Some polarisation reaches 1 per μm at 2.36 eV, and each has done so by 2.85 eV. But they don't all reach it at once until 3.21 eV.", "Up to 9 eV, the mean ε₂, smoothed by 0.1 eV, has 6 peaks, of which the lowest in energy and the most prominent are 0.35 at 2.8 eV, 1.1 at 4.1 eV, 1.2 at 6.1 eV and 3.1 at 8.0 eV.", "The mean index doesn't rise from 656 nm to 486, where it is 1.71 and 1.70, so it has no Abbe number.", "Sunlight (AM1.5G) offers 8.3 mA/cm² above the band gap of 2.35 eV, of which a film 500 nm thick on a mirror, with no reflection at its front, absorbs 5.9. With only the radiative loss of a perfect absorber with that gap, a film's efficiency would be 11.1%.", "The remaining notes are on the crystal's structure and ground state.", "The crystal's relaxation began in space group P-31c with 18 atoms in the primitive cell, and didn't keep that symmetry.", "Started from a learned potential's guess instead, DFT relaxes the crystal into another form, with space group C2/c and 16.65 Å³ per atom, which is 9 meV per atom lower.", "Another structure of this formula, one from Alexandria in space group C2/c too but with its atoms arranged differently, lies 9 meV per atom below the crystal."]}, "run_times": {"this_property": ["HSE06 single point with band energies (36 atoms, 12 k-points, bands at 5 k-points, spin-polarised): 63 s on 32 vCPUs (AMD EPYC).", "r²SCAN+U single point with independent-particle optics (36 atoms, 72 k-points, 331 bands, k·p interpolation between the k-points, spin-polarised): 4.0 min on 16 vCPUs (AMD EPYC).", "r²SCAN+U single point with independent-particle optics (36 atoms, 72 k-points, 1 k-point for the optics, 88 empty bands, spin-polarised): 3.2 min on 16 vCPUs (AMD EPYC).", "Together these used 2.5 vCPU-hours."]}}